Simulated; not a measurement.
{"formula": "MgCd3S4", "space_group": "P-43m", "property": "point defect", "of": {"defect": "Cd on S's site"}, "method": {"name": "DD-RSH-CAM supercell at one k-point, with the atoms held where r²SCAN+rVV10 left them after a search in PBEsol, and corrected for its size", "program": "VASP 6.6.1, with our DFT code for the band gap and the permittivities, and pydefect 0.10.1 for the correction", "known_error": "This sort of defect wasn't checked systematically, but donors' levels deeper than 0.1 eV were 0.4 eV from measured ones on average, and anion vacancies' 0.2 eV."}, "notes": ["Charges from +2 to −4 were calculated, in a supercell of 48 atoms whose images lie 10.0 Å apart. There, at one mean-value k-point, away from Γ, VASP relaxed 24 defect structures with PBEsol, and then, with r²SCAN+rVV10, the best at each charge that the defect held. A relaxation stops, often at its first step in the second functional, once it is predicted to gain under 4 meV more in the first or 8 meV in the second, and that gain is counted. One that runs out of steps may have up to 50 meV left. The size correction (after Kumagai and Oba) uses a static permittivity of 8.1.", "Only the nearest neighbours are listed, so longer bonds may be left out.", "The remaining notes are on the crystal's structure and ground state.", "The gap in r²SCAN+rVV10 is typically 20 to 30% too narrow, by our tests."], "caution": "Some of these results are doubtful; see the notes after them.", "values": {"host_band_gap_eV": 3.38, "stable_charges": [2, 1, 0], "transition_levels": [{"charges": "+2/+1", "above_valence_band_eV": 2.51, "below_conduction_band_eV": 0.87}, {"charges": "+1/0", "above_valence_band_eV": 2.6, "below_conduction_band_eV": 0.79}]}, "structure": {"cell": {"a": 5.798}, "sites": [["Mg", "1a", 0, 0, 0], ["Cd", "3c", 0, 0.5, 0.5], ["S", "4e", 0.2435, 0.2435, 0.2435]], "relaxed_in": "r²SCAN+rVV10", "starting_structure": "a calculated one from the Alexandria database"}, "ground_state": {"method": "r²SCAN+rVV10", "program": "our DFT code", "energy_above_hull_meV_per_atom": 17, "magnetic_order": "none"}, "notes_on_the_results": {"notes": ["VASP then ran DD-RSH-CAM on five of the defect's structures and on the perfect cell, with the atoms held. Those are the states that were stable in r²SCAN or might become so, and the hybrid hasn't tested any other charge. The valence-band top is the perfect cell's highest level, moved by r²SCAN's step from its k-point to the true top, and the gap of 3.4 eV is DD-RSH-CAM's by our DFT code. DD-RSH-CAM's share of exact exchange falls from 100% at short range to 20% at long range, which is the inverse of the crystal's electronic permittivity, and is half way between at 0.4 Å.", "As the Fermi level rises through the gap, the defect's charge goes from +2 to +1, then 0. (+2/+1) lies 2.51 eV above the valence-band top and 0.87 eV below the conduction-band bottom. (+1/0) lies 2.60 eV above the valence-band top and 0.79 eV below the conduction-band bottom. No negative state was found to be stable in the gap (though the crossing (0/−1) lies only 0.24 eV inside the conduction band).", "Counting from the valence-band top, the study from r²SCAN+rVV10's energies, in HSE06's gap of 2.7 eV, has (+2/0) at 1.87 eV. That puts (+2/0) 0.82 eV below HSE06's conduction-band bottom.", "At a charge of 0, it has 3 Cd at 2.68 to 2.81 Å and 1 Mg at 2.79 Å, where S had 1 Mg at 2.45 Å and 3 Cd at 2.53 Å, and lies 0.4 Å off the site, and 2 Cd atoms have moved 0.7 to 0.9 Å off their sites. At a charge of +1, with one unpaired electron and 62% of the atoms' spin on three Cd, it has 3 Cd at 2.76 to 2.95 Å and 1 Mg at 3.11 Å, where S had 1 Mg at 2.45 Å and 3 Cd at 2.53 Å. At a charge of +2, it has 3 Cd at 3.05 Å and 1 Mg at 3.11 Å, where S had 1 Mg at 2.45 Å and 3 Cd at 2.53 Å.", "The charge +1 is stable by only 0.05 eV, which is within this method's error, so it may not be stable at all."]}, "run_times": {"this_property": ["Our DFT code, r²SCAN DFPT permittivity and Born charges with their ground state (8 atoms, 5×5×5 k-mesh, further k-points of its own for the field's response): 27 s on 4 vCPUs (AMD EPYC).", "Our DFT code, RPA@r²SCAN dielectric matrix at one q-point with its ground state (8 atoms, 4 k-points, 813 empty bands, 150 eV screening cutoff): 10 s on 16 vCPUs (AMD EPYC).", "Our DFT code, DD-RSH-CAM single point (8 atoms, 54 k-points): 20 s on 16 vCPUs (AMD EPYC).", "Our DFT code, r²SCAN single point, 2 runs (8 atoms): 6 s (54 k-points) and 8 s (256 k-points) on 4 vCPUs (AMD EPYC).", "Our DFT code, r²SCAN single point with band energies, 3 runs (8 atoms): from 7 s (54 k-points, bands at 2 k-points) to 9 s (54 k-points, bands at 19 k-points) on 4 vCPUs (AMD EPYC), summing to 24 s.", "Our DFT code, HSE06 single point (8 atoms, 54 k-points): 14 s on 16 vCPUs (AMD EPYC).", "Our DFT code, r²SCAN DFPT Γ-point phonons, permittivity and Born charges with their ground state (8 atoms, 5×5×5 k-mesh, further k-points of its own for the field's response): 25 s on 16 vCPUs (AMD EPYC).", "pydefect, finite-size charge corrections, 31 runs: 2 to 3 s each on 4 vCPUs (AMD EPYC), summing to 66 s.", "Its runs, timed or not, include those on the perfect crystal, and the semilocal search for the defect's structures."]}}